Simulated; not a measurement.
{"formula": "MoSe2", "space_group": "P6_3/mmc", "property": "point defect", "of": {"defect": "Ta on Mo's site"}, "method": {"name": "HSE06 supercell at one k-point, with the atoms held where r²SCAN+rVV10 left them after a search in PBEsol, and corrected for its size", "program": "VASP 6.6.1, with our DFT code for the band gap and the permittivities, and pydefect 0.10.1 for the correction", "known_error": "Only two deep acceptors' levels were checked, which were 0.06 and 0.13 eV deeper than measured."}, "notes": ["Charges from +1 to −1 were calculated, in a supercell of 54 atoms whose images lie 9.9 Å apart. There, at one mean-value k-point, away from Γ, VASP relaxed nine defect structures with PBEsol, and then, with r²SCAN+rVV10, the best at each charge that the defect held. A relaxation stops, often at its first step in the second functional, once it is predicted to gain under 4 meV more in the first or 8 meV in the second, and that gain is counted. One that runs out of steps may have up to 50 meV left. The size correction (after Kumagai and Oba) uses a static permittivity of 6.5 to 16.3 by axis.", "Where Ta has a partly filled d or f shell, its levels are less sure, since its structures and spins are r²SCAN's, and a hybrid too can misplace such a shell.", "Only the nearest neighbours are listed, so longer bonds may be left out.", "The remaining notes are on the crystal's structure and ground state.", "A real form can lie above another if it is made at high pressure or temperature. DFT can also misrank two forms, as r²SCAN puts rutile above anatase, and hcp Co above bcc."], "caution": "Some of these results are doubtful; see the notes after them.", "values": {"host_band_gap_eV": 1.48, "stable_charges": [0, -1], "transition_levels": [{"charges": "0/-1", "above_valence_band_eV": null, "below_conduction_band_eV": null}]}, "structure": {"cell": {"a": 3.309, "c": 13.224}, "sites": [["Mo", "2b", 0, 0, 0.25], ["Se", "4f", "1/3", "2/3", 0.1248]], "relaxed_in": "r²SCAN+rVV10", "starting_structure": "a calculated one from the Materials Project"}, "ground_state": {"method": "r²SCAN+rVV10", "program": "our DFT code", "energy_above_hull_meV_per_atom": 6, "magnetic_order": "none"}, "notes_on_the_results": {"notes": ["The perfect crystal gains by a distortion that a defect or a carrier set off in another calculation, so it is probably unstable at 0 K, and these numbers are for the undistorted form.", "VASP then ran HSE06 on three of the defect's structures and on the perfect cell, with the atoms held. Those are the states that were stable in r²SCAN or might become so, and the hybrid hasn't tested any other charge. The valence-band top is the perfect cell's highest level, moved by r²SCAN's step from its k-point to the true top, and the gap of 1.5 eV is HSE06's by our DFT code.", "A carrier is widely spread in the hybrid. In so small a cell its exchange with itself and the size correction then make its level too deep, so that isn't settled. In our tests such acceptors came out 0.15 to 0.35 eV deeper than measured.", "As the Fermi level rises through the gap, the defect's charge goes from 0 to −1. (0/−1) isn't settled, and came out 0.28 eV above the valence-band top and 1.20 eV below the conduction-band bottom. No positive state was found to be stable in the gap (though the crossing (+1/0) lies only 0.02 eV inside the valence band).", "Counting from the valence-band top, the study from r²SCAN+rVV10's energies, in the same gap, has (0/−1) shallow, about 0.09 eV from the valence-band top by a hydrogen-like model.", "At a charge of 0, with one unpaired electron and 77% of the atoms' spin on seven Mo and one Ta, it has 6 Se at 2.56 Å, where Mo had 6 Se at 2.53 Å. At a charge of −1, it has 6 Se at 2.57 Å, where Mo had 6 Se at 2.53 Å.", "At a charge of 0 a carrier has a wide orbital, which in so small a cell gains up to 0.12 eV too much by exchange with itself, so it may be bound that much less.", "The remaining notes are on the crystal's structure and ground state.", "The crystal lies 6 meV per atom above another structure of this formula, one from the Materials Project in space group R3m.", "At its size, the gap in r²SCAN+rVV10 is typically 20 to 40% too narrow, by our tests, and can be under half the real one."]}, "run_times": {"this_property": ["Our DFT code, r²SCAN single point, 2 runs (6 atoms): 4 s (98 k-points) and 5 s (363 k-points) on 4 vCPUs (Intel Xeon).", "Our DFT code, r²SCAN single point with band energies, 4 runs (6 atoms): from 3 s (98 k-points, bands at 22 k-points) to 7 s (98 k-points, bands at 70 k-points) on 4 vCPUs, summing to 19 s.", "Our DFT code, HSE06 single point with band energies (6 atoms, 128 k-points, bands at 3 k-points): 32 s on 16 vCPUs (AMD EPYC).", "Our DFT code, r²SCAN DFPT Γ-point phonons, permittivity and Born charges with their ground state (6 atoms, 128 k-points, 128-point k-mesh for the density and further k-points of its own for the field's response): 53 s on 4 vCPUs (AMD EPYC).", "pydefect, finite-size charge corrections, 11 runs: 2 s each on 4 vCPUs (AMD EPYC), summing to 22 s.", "Its runs, timed or not, include those on the perfect crystal, and the semilocal search for the defect's structures."]}}